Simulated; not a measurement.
{"formula": "IrSe2", "space_group": "Pnma", "property": "relaxed structure and ground state", "method": {"name": "r²SCAN+D4", "program": "dft", "in_general": "The crystal is relaxed with density functional theory in a plane-wave PAW code, using r²SCAN+D4, with spin. That is r²SCAN, a meta-GGA functional, with the D4 correction for dispersion forces. DFT starts from a learned potential's guess (PET-MAD or PET-OMat) where that lies near the starting structure, and from the starting structure too where the guess goes far. A few collinear magnetic orders are tried wherever a moment survives, and the relaxation keeps the starting symmetry unless such an order lowers it. All this is at 0 K, for perfectly ordered crystals, without zero-point energy, spin–orbit coupling or a Hubbard U. D4 adds an attraction between pairs of atoms, whose strength goes by their elements, their numbers of neighbours and their estimated charges, and a term for triples. For many elements the pairs' strength can change abruptly with the number of neighbours, which put steps of up to 40 meV per atom in the energies of their measured crystals as we scaled the cells. Such steps turned up with Be, Na, Mg, K, Ca, Cr, Mn, Fe, Co, Ni, Rb, Sr, Tc, Ru, Pd, In, Sn, Cs, Ba, Eu, Re, Os, Tl and Pb, though seldom with some of them. Smaller ones, of up to about 7 meV per atom, also turned up with some of the other elements, most often Mo and W."}, "values": {"volume_Å3_per_atom": 19.59, "density_g_per_cm3": 9.89, "formation_energy_eV_per_atom": -0.423, "band_gap_eV": 0.25, "least_direct_gap_eV": 0.64, "magnetic_order": "none"}, "structure": {"cell": {"a": 21.053, "b": 3.75, "c": 5.955}, "sites": [["Ir", "4c", 0.0764, 0.25, 0.0701], ["Ir", "4c", 0.3049, 0.25, 0.0581], ["Se", "4c", 0.122, 0.25, 0.4518], ["Se", "4c", 0.2619, 0.25, 0.682], ["Se", "4c", 0.3613, 0.25, 0.4274], ["Se", "4c", 0.4912, 0.25, 0.7253]], "relaxed_in": "r²SCAN+D4", "starting_structure": "a measured one from the Crystallography Open Database", "before_relaxation": {"space_group": "Pnma", "cell": {"a": 20.94, "b": 3.74, "c": 5.93}, "sites": [["Ir", "4c", 0.076, 0.25, 0.073], ["Ir", "4c", 0.304, 0.25, 0.058], ["Se", "4c", 0.121, 0.25, 0.455], ["Se", "4c", 0.263, 0.25, 0.676], ["Se", "4c", 0.363, 0.25, 0.426], ["Se", "4c", 0.493, 0.25, 0.73]]}}, "measured": ["Measured at an unlisted temperature: a = 20.940 Å, b = 3.740 Å and c = 5.930 Å (Wyckoff, Crystal Structures, volume 1, 1963; COD 9009096). The relaxed volume is 1.2% larger. In the measured cell, the relaxed fractional coordinates put every atom within 0.05 Å of its measured place."], "notes_on_the_results": {"notes": ["Relaxed IrSe₂: space group Pnma, 24 atoms in the primitive cell, 19.59 Å³ per atom, 9.89 g/cm³", "Neighbours: Ir1 has 6 Se at 2.44 to 2.53 Å [IrSe₆ octahedron, angles 82 to 100°]. Ir2 has 6 Se at 2.42 to 2.51 Å [IrSe₆ octahedron, angles 82 to 100°]. Se1 has 3 Ir (1 at 2.47 and 2 at 2.51 Å). Se2 has 3 Ir (1 at 2.42 and 2 at 2.46 Å) and 1 Se at 2.58 Å. Se3 has 3 Ir (2 at 2.44 and 1 at 2.50 Å) and 1 Se at 2.58 Å. Se4 has 3 Ir (1 at 2.51 and 2 at 2.53 Å). The shortest Ir–Ir distance is 3.75 Å.", "Formation energy: −0.423 eV per atom, from fcc Ir (space group Fm-3m) and trigonal Se (space group P3_121).", "Magnetism: no moments survive from a start with parallel spins.", "Band gap (r²SCAN+D4): 0.25 eV, indirect, from a point near k = (0, 0.15, 0.05) to the zone-boundary point k = (0, 0.5, 0.5). The least direct gap is 0.64 eV, at a point near k = (0, 0, 0.14). Here k is in the reciprocal axes of the conventional cell."]}, "run_times": {"this_calculation": ["r²SCAN+D4 single point, 4 runs (24 atoms): from 21 s (30 k-points, light settings) to 84 s (20 k-points, spin-polarised) on 4 vCPUs (AMD EPYC), summing to 3.7 min.", "r²SCAN+D4 single point (24 atoms, 128 k-points): 13 s on 16 vCPUs (AMD EPYC).", "r²SCAN+D4 relaxation (24 atoms, 40 k-points, 8 steps): 18 s on 16 vCPUs (AMD EPYC).", "r²SCAN+D4 single point with band energies, 2 runs (24 atoms, 48 k-points): 13 s (bands at 28 k-points) and 26 s (bands at 83 k-points) on 16 vCPUs (AMD EPYC).", "r²SCAN+D4 single point with band energies (24 atoms, 48 k-points, bands at 7 k-points): 28 s on 4 vCPUs (AMD EPYC).", "Together these used 35 vCPU-minutes."]}}